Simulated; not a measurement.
{"formula": "BiSb3Te6", "space_group": "R-3m", "property": "point defect", "of": {"defect": "Te on Bi's site"}, "method": {"name": "r²SCAN+rVV10 supercell at one k-point, searched from several starting structures in PBEsol, corrected for its size, and set against HSE06's band edges", "program": "VASP 6.6.1, with our DFT code for the band edges and the permittivity, and pydefect 0.10.1 for the correction", "known_error": "This sort of defect wasn't checked systematically, but donors' levels deeper than 0.1 eV were 0.4 eV from measured ones on average, and anion vacancies' 0.6 eV; formation energies were 0.5 eV off for Schottky and Frenkel pairs, nearly all in halides, and a like calculation of neutral oxygen vacancies was 0.8 eV off."}, "notes": ["Charges from +1 to −1 were calculated, in a supercell of 60 atoms whose images lie 11.5 Å apart. There, at one mean-value k-point, away from Γ, VASP relaxed nine defect structures with PBEsol, and then, with r²SCAN+rVV10, the best at each charge that the defect held. A relaxation stops, often at its first step in the second functional, once it is predicted to gain under 4 meV more in the first or 8 meV in the second, and that gain is counted. One that runs out of steps may have up to 50 meV left. The size correction (after Kumagai and Oba) uses a static permittivity of 26 to 154 by axis, from our DFT code's perturbation theory with r²SCAN. That functional gives this crystal a direct gap of only 0.39 eV, so the permittivity is a rough one, from a coarse k-mesh that avoids the points of high symmetry.", "The remaining notes are on the crystal's structure and ground state.", "The ground state's band edges weren't searched for again with spin–orbit coupling, so its gap with that may be too wide. The ground state's two gaps alone don't show whether spin–orbit coupling has inverted the bands.", "Without spin–orbit coupling, the gap in r²SCAN+rVV10 of a compound of Pb, Bi or Po can be far wider than the real one, as it is in PbTe and Bi₂Te₃.", "With spin–orbit coupling a gap in r²SCAN+rVV10 is usually too narrow, unless the bands are inverted, so it needn't be nearer the real one than the gap without."], "caution": "Some of these results are doubtful; see the notes after them.", "values": {"host_band_gap_eV": 0.52, "stable_charges": [1, 0], "transition_levels": [{"charges": "+1/0", "above_valence_band_eV": 0.41, "below_conduction_band_eV": 0.12}], "formation_energy_with_fermi_level_at_valence_band_top_eV": {"+1": 0.37, "0": 0.78}, "formation_energy_with_fermi_level_in_mid_gap_eV": 0.63, "growth_for_these_energies": {"favours_the_defect": "most", "chemical_potentials_from_elements_at_0_K_eV": {"Te": 0.0, "Bi": -0.71}, "in_equilibrium_with": ["elemental Te", "solid Sb₂Te₃ from the Materials Project"]}, "opposite_growth": {"chemical_potentials_from_elements_at_0_K_eV": {"Te": -0.22, "Bi": -0.34}, "in_equilibrium_with": ["elemental Sb", "solid Bi₂Te₃ from the Materials Project"], "adds_to_formation_energy_eV": 0.6}, "unpaired_electrons": {"+1": 0, "0": 1}}, "structure": {"cell": {"a": 8.628, "c": 31.106}, "sites": [["Bi", "6c", 0, 0, 0.3984], ["Sb", "18h", 0.1659, 0.8341, 0.9363], ["Te", "3a", 0, 0, 0], ["Te", "6c", 0, 0, 0.2162], ["Te", "9e", 0.5, 0, 0], ["Te", "18h", 0.1621, 0.8379, 0.1192]], "relaxed_in": "r²SCAN+rVV10", "starting_structure": "an ordered model of a disordered alloy, made by putting other elements into a structure from the Materials Project or the Crystallography Open Database and relaxing it with the learned potential PET-OMat"}, "ground_state": {"method": "r²SCAN+rVV10", "program": "our DFT code", "energy_above_hull_meV_per_atom": 0, "magnetic_order": "none"}, "notes_on_the_results": {"notes": ["Aligned by the mean electrostatic potential, HSE06's valence-band top lies 0.12 eV below r²SCAN+rVV10's, and its conduction-band bottom 0.04 eV above r²SCAN+rVV10's, whose gap is 0.36 eV with the supercell's settings. These values leave out spin–orbit coupling, which narrows the ground state's gap by 0.20 eV. Unless it is said below, a deep level stays put while those edges move, so its depth changes by that edge's shift.", "At a charge of +1, it has 6 Te at 3.01 to 3.17 Å, where Bi had 6 Te at 3.06 to 3.21 Å. At a charge of 0, with one unpaired electron and 57% of the atoms' spin on two Te, it has 6 Te at 2.94 to 3.37 Å, where Bi had 6 Te at 3.06 to 3.21 Å.", "These further numbers aren't settled. A state at a charge of −1 isn't counted, since a carrier is too loosely held for this method to be trusted on its energy. If it is counted, then by r²SCAN+rVV10's own states, at +1, 0 and −1, (0/−1) lies 0.04 eV below the conduction-band bottom. A carrier in a wide orbital is counted from its band edge there, and moves with it from r²SCAN to HSE06. The energy of so spread an electron depends on the cell. At its one k-point, the perfect crystal's lowest empty level lies 0.38 eV above the conduction-band bottom.", "Places off the site weren't searched at a charge of +1, and so small an ion may lie lower at one. Only the nearest neighbours are listed, so longer bonds may be left out."]}, "run_times": {"this_property": ["Our DFT code, r²SCAN single point (20 atoms, 16 k-points): 11 s on 4 vCPUs (AMD EPYC).", "Our DFT code, r²SCAN single point (20 atoms, 108 k-points): 8 s on 16 vCPUs (AMD EPYC).", "Our DFT code, r²SCAN single point with band energies, 3 runs (20 atoms, 49 k-points): from 10 s (bands at 14 k-points) to 16 s (bands at 39 k-points) on 16 vCPUs (AMD EPYC), summing to 37 s.", "Our DFT code, r²SCAN single point with band energies (20 atoms, 36 k-points, bands at 4 k-points): 14 s on 4 vCPUs (AMD EPYC).", "Our DFT code, HSE06 single point with band energies (20 atoms, 25 k-points, bands at 5 k-points): 3.6 min on 32 vCPUs (AMD EPYC).", "Our DFT code, r²SCAN DFPT permittivity and Born charges with their ground state (20 atoms, 16 k-points): 5.5 min on 16 vCPUs (AMD EPYC).", "Our DFT code, r²SCAN DFPT Γ-point phonons with their ground state (20 atoms, 16 k-points): 32 min on 16 vCPUs (AMD EPYC).", "pydefect, finite-size charge corrections, 8 runs: 2 to 3 s each on 4 vCPUs, summing to 18 s.", "Its runs, timed or not, include those on the perfect crystal, and any on an element, but not those behind its hull of competing phases."]}}